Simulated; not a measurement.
{"formula": "SrBi3O4I3", "space_group": "I4mm", "property": "orbital make-up of the electronic states", "method": {"name": "r²SCAN+rVV10, with Löwdin's projections of the states", "program": "our DFT code", "known_error": "In our tests on 61 crystals, our DFT code and VASP agreed within 0.05 eV on a centre and 1 point on a share nine times in ten, but another choice of orbitals often changes a share by 10 to 60% of itself, and typically moves a centre by 0.1 eV, or by 0.3 for an early metal's d and 0.7 for a metal's p."}, "notes": ["Our DFT code projects the states on free atoms' orbitals, made orthogonal by Löwdin's method, and our own script averages over energy, so counts and shares are approximate.", "A shell's centre is the mean energy of the middle 80% of its filled states, over all its element's atoms, and its marks are the means around their 10% and 90% points. Its count includes its share of the bonds, so a formally empty shell has one too.", "What a shell has below the lowest energy that is counted, as in the 2s bands of N, O and F, is left out, so its count can be short.", "Energies are from the valence-band top, and states are counted down to −12 eV, or −17 for Bi 6s. A shell may have gaps between its marks, so its centre is a mean and needn't be a level. Weight in a distant band can pull a mark far out, and the centre too.", "The shares of the highest filled and the lowest empty state are means over any states that are degenerate with them. Those within 0.3 eV can differ, since a flatter band nearby can outweigh that state.", "The rest of the states lies in shells that aren't named, such as most elements' outer s, or in no orbital, as between the atoms. Most metals' empty p shells aren't projected on, so their neighbours' counts and shares take in part of that weight.", "The empty d shell of Sr is projected on for the shares, and not for the counts.", "The d shell of Sr is wide enough to take in part of the neighbours' states, so its weight in the filled states can be too high.", "These states are calculated without spin–orbit coupling, which would split Bi 6p and I 5p, and could mix or swap the make-up of the band edges.", "The remaining notes are on the crystal's structure and ground state.", "The ground state's two gaps alone don't show whether spin–orbit coupling has inverted the bands.", "With spin–orbit coupling a gap in r²SCAN+rVV10 is usually too narrow, unless the bands are inverted, so it needn't be nearer the real one than the gap without."], "caution": "The crystal's structure or ground state is in some doubt; see the notes after the results.", "structure": {"cell": {"a": 4.02, "c": 31.905}, "sites": [["Sr", "2a", 0, 0, 0], ["Bi", "2a", 0, 0, 0.2799], ["Bi", "2a", 0, 0, 0.4253], ["Bi", "2a", 0, 0, 0.7042], ["O", "4b", 0, 0.5, 0.244], ["O", "4b", 0, 0.5, 0.4543], ["I", "2a", 0, 0, 0.1504], ["I", "2a", 0, 0, 0.5583], ["I", "2a", 0, 0, 0.8409]], "relaxed_in": "r²SCAN+rVV10", "starting_structure": "a calculated one from the Materials Project"}, "values": {"filled_shells": {"Bi 6s": {"electrons_per_atom": 1.8, "centre_eV": -9.99, "lower_mark_eV": -12.2, "upper_mark_eV": -2.9}, "Bi 6p": {"electrons_per_atom": 1.5, "centre_eV": -4.61, "lower_mark_eV": -6.6, "upper_mark_eV": -2.2}, "O 2p": {"electrons_per_atom": 5.0, "centre_eV": -3.47, "lower_mark_eV": -6.8, "upper_mark_eV": -1.2}, "I 5p": {"electrons_per_atom": 5.4, "centre_eV": -2.2, "lower_mark_eV": -4.1, "upper_mark_eV": -0.7}}, "shares_within_0.3_eV_of_the_valence_band_top_percent": {"I 5p": 91, "Sr 4d": 4, "O 2p": 3, "the rest": 1}, "shares_within_0.3_eV_of_the_conduction_band_bottom_percent": {"Bi 6p": 76, "I 5p": 4, "O 2p": 2, "Bi 6s": 1, "the rest": 17}, "shares_of_the_highest_filled_state_percent": {"I 5p": 93, "Sr 4d": 6}, "shares_of_the_lowest_empty_state_percent": {"Bi 6p": 80, "Bi 6s": 1, "the rest": 18}}, "ground_state": {"method": "r²SCAN+rVV10", "program": "our DFT code", "energy_above_hull_meV_per_atom": 49, "magnetic_order": "none"}, "notes_on_the_results": {"notes": ["The remaining notes are on the crystal's structure and ground state.", "In r²SCAN+rVV10, a gap as narrow as this crystal's is often half the real one, or less."]}, "run_times": {"this_property": ["Our DFT code, r²SCAN+rVV10 single point with density of states, 2 runs (11 atoms, 8×8×8 k-mesh, 14×14×14 k-mesh for the density of states): 62 to 96 s each on 16 vCPUs (Intel Xeon).", "Of these, the runs added for the analysis of the shells (methods run: r²SCAN+rVV10) used 26 vCPU-minutes.", "Of these, the runs added for the analysis of the band edges (methods run: r²SCAN+rVV10) used 17 vCPU-minutes.", "A calculation may also rest on runs that weren't added for it."]}}